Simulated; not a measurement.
{"formula": "Ag2GaAlS4", "space_group": "I-4", "property": "relaxed structure and formation energy", "method": {"name": "r²SCAN", "program": "dft", "known_error": "On compounds other than oxides and halides in our tests, it missed measured formation enthalpies by 0.06 eV per atom and volumes by 1.6% on average. Its competing phases and elements may have used one too. Put on one zero, their energies agreed within 0.13 meV per atom in nine of ten, but about one magnetic run in fifty ended in another state."}, "notes": ["A learned potential took the relaxation's first steps, and DFT finished it. No distortion of lower symmetry was looked for, except any that an order of spins or orbitals brings, so the crystal may be unstable against one.", "The hull is built from a list of measured and predicted phases of these elements, in the same method. Most of those were relaxed by a learned potential and then loosely by DFT, which in a few left the potential's cell as it was.", "In our tests the cohesive energies of 22 transition metals missed by 0.4 eV per atom on average, and a compound carries its elements' errors in proportion.", "A label such as Ag1 counts that element's sites, in the structure's order.", "Our list of phases has no other structure of this formula, so none was compared.", "r²SCAN puts Cu's and Ag's filled d levels too high, so such a compound's gap is typically 0.6 to 1.1 eV too narrow, and can close."], "values": {"formation_energy_eV_per_atom": -0.772, "energy_above_hull_meV_per_atom": 1, "cohesive_energy_eV_per_atom": 3.77, "band_gap_eV": 2.04, "gap_is_direct": true, "least_direct_gap_eV": 2.04, "density_g_per_cm3": 4.28, "volume_Å3_per_atom": 21.37, "magnetic_order": "none", "dimensions_of_bonding": 3, "is_polar": false, "nearest_neighbours_Å": {"Al–S": 2.26, "Ga–S": 2.28, "Ag–S": 2.56}, "neighbours": {"Ag1": "4 S at 2.56 Å [AgS₄ tetrahedron, angles 105 to 119°]", "Ag2": "4 S at 2.56 Å [AgS₄ tetrahedron, angles 105 to 120°]", "Ga": "4 S at 2.28 Å [GaS₄ tetrahedron]", "Al": "4 S at 2.26 Å [AlS₄ tetrahedron]", "S": "1 Al at 2.26 Å, 1 Ga at 2.28 Å (Al–S–Ga 117°) and 2 Ag at 2.56 Å"}, "shortest_distances_of_other_pairs_Å": {"Ag–Ag": 3.87, "Ag–Ga": 3.87, "Ag–Al": 3.87, "Ga–Al": 3.87}, "lowest_mixture_of_other_formulas": [{"formula": "AgAlS2", "space_group": "I-42d", "share_of_atoms": 0.5, "formation_energy_eV_per_atom": -0.913, "structure_is_from": "the Materials Project"}, {"formula": "AgGaS2", "space_group": "I-42d", "share_of_atoms": 0.5, "formation_energy_eV_per_atom": -0.634, "structure_is_from": "the Materials Project"}], "energy_above_that_mixture_meV_per_atom": 1}, "structure": {"cell": {"a": 5.745, "c": 10.36}, "sites": [["Ag", "2a", 0, 0, 0], ["Ag", "2c", 0, 0.5, 0.25], ["Ga", "2b", 0, 0, 0.5], ["Al", "2d", 0, 0.5, 0.75], ["S", "8g", 0.2078, 0.2514, 0.6262]], "relaxed_in": "r²SCAN", "before_relaxation": {"source": "a calculated one from the Open Quantum Materials Database", "space_group": "I-4", "cell": {"a": 5.759, "c": 10.55}, "sites": [["Ag", "2a", 0, 0, 0], ["Ag", "2c", 0, 0.5, 0.25], ["Ga", "2b", 0, 0, 0.5], ["Al", "2d", 0, 0.5, 0.75], ["S", "8g", 0.2097, 0.2521, 0.6264]]}}, "notes_on_the_results": {"notes": ["Through its 4 S, each Ag shares corners with 4 Ag (Ag–S–Ag 98°), 4 Ga and 4 Al. Through its 4 S, Ga shares corners with 8 Ag and 4 Al. Through its 4 S, Al shares corners with 8 Ag and 4 Ga.", "The formation energy is relative to fcc Ag, α-Ga, fcc Al and orthorhombic S₈.", "The relaxed crystal is itself among the listed phases, one from Alexandria.", "No moments survive from a start with parallel spins.", "The band gap is direct, at Γ."]}, "run_times": {"relaxation_and_ground_state": ["The learned potential PET-MAD, first guess at the structure, which DFT may not use (8 atoms): 11 s on 4 vCPUs (Intel Xeon).", "r²SCAN single point, 2 runs (8 atoms): 11 s (4×4×4 k-mesh, spin-polarised) and 12 s (245 k-points) on 4 vCPUs (Intel Xeon).", "r²SCAN relaxation (8 atoms, 4×4×4 k-mesh, 5 steps): 9 s on 4 vCPUs (Intel Xeon 6975P-C).", "r²SCAN single point with band energies, 2 runs (8 atoms, 4×4×4 k-mesh): 9 s (bands at 18 k-points) and 10 s (bands at 62 k-points) on 4 vCPUs.", "Together these used 4.1 vCPU-minutes."]}}